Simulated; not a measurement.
{"formula": "WMoS4", "space_group": "P-6m2", "property": "point defect", "of": {"defect": "Nb on Mo's site"}, "method": {"name": "HSE06 supercell at one k-point, with the atoms held where r²SCAN+rVV10 left them after a search in PBEsol, and corrected for its size", "program": "VASP 6.6.1, with our DFT code for the band gap and the permittivities, and pydefect 0.10.1 for the correction", "known_error": "Only two deep acceptors' levels were checked, which were 0.06 and 0.13 eV deeper than measured."}, "notes": ["Charges from +1 to −1 were calculated, in a supercell of 54 atoms whose images lie 9.5 Å apart. There, at one mean-value k-point, away from Γ, VASP relaxed eight defect structures with PBEsol, and then, with r²SCAN+rVV10, the best at each charge that the defect held. A relaxation stops, often at its first step in the second functional, once it is predicted to gain under 4 meV more in the first or 8 meV in the second, and that gain is counted. One that runs out of steps may have up to 50 meV left. The size correction (after Kumagai and Oba) uses a static permittivity of 5.6 to 14.1 by axis.", "Where Nb has a partly filled d or f shell, its levels are less sure, since its structures and spins are r²SCAN's, and a hybrid too can misplace such a shell.", "Only the nearest neighbours are listed, so longer bonds may be left out.", "A shallow level's depth isn't the hybrid's own, since the model takes its mass and permittivity from the study in r²SCAN."], "caution": "Some of these results are doubtful; see the notes after them.", "values": {"host_band_gap_eV": 1.37, "stable_charges": [0, -1], "transition_levels": [{"charges": "0/-1", "above_valence_band_eV": 0.09, "below_conduction_band_eV": 1.28, "kind": "shallow acceptor"}]}, "structure": {"cell": {"a": 3.171, "c": 12.464}, "sites": [["W", "1a", 0, 0, 0], ["Mo", "1d", "1/3", "2/3", 0.5], ["S", "2g", 0, 0, 0.3751], ["S", "2h", "1/3", "2/3", 0.1253]], "relaxed_in": "r²SCAN+rVV10", "starting_structure": "a calculated one from the Alexandria database"}, "ground_state": {"method": "r²SCAN+rVV10", "program": "our DFT code", "energy_above_hull_meV_per_atom": 0, "magnetic_order": "none"}, "notes_on_the_results": {"notes": ["VASP then ran HSE06 on two of the defect's structures and on the perfect cell, with the atoms held. Those are the states that were stable in r²SCAN or might become so, and the hybrid hasn't tested any other charge. The valence-band top is the perfect cell's highest level, moved by r²SCAN's step from its k-point to the true top, and the gap of 1.4 eV is HSE06's by our DFT code. These values leave out spin–orbit coupling, which narrows the ground state's gap by 0.02 eV.", "As the Fermi level rises through the gap, the defect's charge goes from 0 to −1. (0/−1) is shallow: no deeper state of its hole was found, and a hydrogen-like model with a calculated band mass of 0.71 free-electron masses binds it by roughly 0.09 eV. No positive state was found to be stable in the gap.", "Counting from the valence-band top, the study from r²SCAN+rVV10's energies, in the same gap, has (0/−1) shallow, about 0.09 eV from the valence-band top by a hydrogen-like model.", "At a charge of −1, it has 6 S at 2.45 Å, where Mo had 6 S at 2.40 Å.", "In HSE06 some of the charge is in a band at a charge of 0, so that state is left out.", "These further numbers aren't settled. A state at a charge of 0 isn't counted, since some of the charge is in a band. If it is counted, then by HSE06's own states, at 0 and −1, (0/−1) lies 0.15 eV above the valence-band top. The energy of so spread a hole depends on the cell. At its one k-point, the perfect crystal's highest filled level lies 0.33 eV below the valence-band top, and the hole gains up to 0.13 eV by exchange with itself.", "The remaining notes are on the crystal's structure and ground state.", "The crystal's relaxation began in space group P3m1 with 6 atoms in the primitive cell, and ended within 0.03 Å of the higher symmetry of space group P-6m2.", "At its size, the gap in r²SCAN+rVV10 is typically 20 to 40% too narrow, by our tests, and can be under half the real one."]}, "run_times": {"this_property": ["Our DFT code, r²SCAN single point, 2 runs (6 atoms): 5 s (98 k-points) and 8 s (432 k-points) on 4 vCPUs (AMD EPYC).", "Our DFT code, r²SCAN single point with band energies, 3 runs (6 atoms, 225 k-points): from 5 s (bands at 17 k-points) to 13 s (bands at 179 k-points) on 4 vCPUs (AMD EPYC), summing to 24 s.", "Our DFT code, HSE06 single point with band energies (6 atoms, 225 k-points, bands at 1 k-point): 37 s on 16 vCPUs (AMD EPYC).", "Our DFT code, HSE06 single point (6 atoms, 225 k-points): 27 s on 16 vCPUs (AMD EPYC).", "Our DFT code, r²SCAN DFPT Γ-point phonons, permittivity and Born charges with their ground state (6 atoms, 225 k-points, 4,704-point non-uniform k-mesh for the field's response in a reduced basis): 7.6 min on 16 vCPUs (AMD EPYC).", "pydefect, finite-size charge corrections, 8 runs: 2 to 3 s each on 4 vCPUs (AMD EPYC), summing to 20 s.", "Its runs, timed or not, include those on the perfect crystal, and the semilocal search for the defect's structures."]}}